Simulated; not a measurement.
{"property": "XPS core-level shifts at a defect", "host": "β-Si₃N₄", "formula": "Si3N4", "space_group": "P6_3/m", "defect": "Sb on a site of N", "symbol": "Sb_N(+2)", "charge": 2, "series": ["Core-level shifts of Sb in β-Si₃N₄", "Core-level shifts of the host's atoms around a guest on a site of N in β-Si₃N₄"], "method": "Every value is calculated by DFT, and not measured, in the plane-wave PAW program VASP 6.6.1. The cell has 168 sites, on a lattice from r²SCAN in our DFT code, with one mean-value k-point, a cutoff of 410 eV and the PAW files N, Sb_d_GW and Si_GW. The start is the lowest state of this charge in an earlier search of many sites, shapes and spins, in r²SCAN and HSE06. Its relaxation is in the meta-GGA r²SCAN, as a closed shell. That state's bonds, charges and core levels are used to choose at most three atoms, within 5.5 Å of the defect. On that structure, r²SCAN, the screened hybrid HSE06 and the GGA PBEsol give each one's binding energy as the difference of two total energies (ΔSCF), without and with a whole core hole. Its electron leaves the cell, the valence electrons relax, and the atoms and the other core electrons are held. The hole has no spin, and there is no spin–orbit coupling. Such an energy holds a constant of the PAW file, so only its shift is given, from a reference in the same supercell. Our own code aligns each cell with the perfect one by its far atoms' core levels, and takes out the potential of a charged defect's images, as Kumagai and Oba's point charges (Phys. Rev. B 89, 195205) in the crystal's calculated static permittivity. Bader charges are from critic2, with the smooth valence density summed in the whole density's basins, so they can differ from all-electron ones. The warm-ups start from neutral atoms' density, which in a charged cell draws a harmless warning from VASP's mixer (BRMIX).", "definitions": "A positive shift is to a higher binding energy. It's that between two peaks of one sample, with one Fermi level, in the limit of few defects. A defect that moves the Fermi level also moves all the peaks together, which isn't counted. A charged defect's own potential is counted, with no screening by free carriers or by a nearby defect of the other sign. The initial-state part is from the Kohn–Sham core level in the ground state, and the screening part is the rest, which is negative where the electrons screen the hole better than at the reference. The final state is the one that an SCF with a closed shell reached, and there are no satellites, widths or intensities. Few atoms lie beside a dilute defect, so a shift doesn't show that its peak could be seen. A small v is a vacancy.", "lab_check": "This method missed its lab check, whose mark was a mean miss of 25%. On 36 shifts of a host's atom with one or two known bonds changed, r²SCAN's mean miss was 0.63 eV, or 56% of the measured shifts' mean size (59% in HSE06 and 52% in PBEsol). Of the 34 that were measured at 0.3 eV or more, it gave 33 the right sign and 1 almost no shift, but it gave the smaller shift of Si–H in silicon the wrong sign. All are lines of O, C, Si, Ge or As, so no metal's line was checked, and none was measured at a lone defect in a bulk crystal. They are of the same bond at a surface, at an interface or in a film, where its strain, screening and charge differ. Our shift was too large in 13 of the 14 where our defect was charged (mostly O–H), and too small in 15 of the 22 where it was neutral. On 6 shifts between two forms of a guest, mostly in heavily doped or implanted samples, r²SCAN's mean miss was 2.55 eV (89%), with every sign right. Most of that miss is from two shifts in SiO₂ between forms of opposite charge, which it made about 2.5 times too large.", "known_error": "In our tests in r²SCAN, a cell about twice as large moved 35 shifts at 16 charged defects by a mean 0.02 eV (1.5% of their mean size) and at most 0.08, and 12 shifts at 6 neutral ones by a mean 0.04 eV (6%) and at most 0.15, at a deep defect in silicon. A cutoff of 600 eV with harder PAW files for the light elements moved 20 shifts by a mean 0.01 eV (0.7%). Like atoms' core levels in the perfect cells differ by up to 0.04 eV, and mostly by under 0.01, so a shift of under 0.1 eV means little. Searching 47 defects again, with three times the random moves, found a state that was over 0.1 eV lower at 5 of their 154 stable charges (3%), all in oxides.", "notes": ["In our tests on a few gas molecules, the frozen core of this PAW file for Si made Si 2p shifts about 10% larger than all-electron ΔSCF's in PySCF with bonds to F or Cl, and about 20% with bonds to O."], "lines": [{"line": "Sb 3d", "atom": "Sb1", "which": "the defect's own Sb", "neighbours_in_r²SCAN": "5 N at 2.33 to 3.00 Å and 3 Si at 2.36 Å", "Bader_charge_in_r²SCAN_e": -0.58, "against": "the line of Sb_Si(+1) in the same crystal", "shift_eV": {"r²SCAN": -1.91, "HSE06": -1.9, "PBEsol": -1.8}, "agreement_between_methods": "The three methods agree on the sign. They span 0.11 eV, or 6% of their mean size.", "parts_in_r²SCAN_eV": {"initial_state": -1.59, "screening": -0.32}, "alignment_and_images_included_in_r²SCAN_eV": 0.5, "reference_sites_in_r²SCAN": [{"neighbours": "4 N at 1.93 to 1.94 Å", "Bader_charge_e": 2.55}]}, {"line": "Si 2p", "atom": "Si4", "which": "the Si whose bonds the defect changes most, or one of several such, which is on or near a site of its own, 2.4 Å from the nearest part of the defect", "neighbours_in_r²SCAN": "3 N at 1.69 to 1.70 Å and 1 Sb at 2.36 Å", "Bader_charge_in_r²SCAN_e": 2.91, "against": "the line of Si in the perfect crystal", "shift_eV": {"r²SCAN": 0.67, "HSE06": 0.73, "PBEsol": 0.69}, "agreement_between_methods": "The three methods agree on the sign. They span 0.06 eV, or 9% of their mean size.", "parts_in_r²SCAN_eV": {"initial_state": 0.99, "screening": -0.32}, "alignment_and_images_included_in_r²SCAN_eV": 0.97, "reference_sites_in_r²SCAN": [{"neighbours": "4 N at 1.73 to 1.74 Å", "Bader_charge_e": 3.08}]}, {"line": "N 1s", "atom": "N2", "which": "the N whose bonds the defect changes most, or one of several such, which is on or near a site of its own, 2.3 Å from the nearest part of the defect", "neighbours_in_r²SCAN": "3 Si at 1.86 Å and 1 Sb at 2.33 Å", "Bader_charge_in_r²SCAN_e": -2.15, "against": "the line of N on the same kind of site in the perfect crystal", "shift_eV": {"r²SCAN": 2.27, "HSE06": 2.35, "PBEsol": 2.19}, "shift_from_the_mean_line_of_all_its_sites_eV": {"r²SCAN": 1.97, "HSE06": 2.05, "PBEsol": 1.91}, "agreement_between_methods": "The three methods agree on the sign. They span 0.16 eV, or 7% of their mean size.", "parts_in_r²SCAN_eV": {"initial_state": 2.99, "screening": -0.72}, "alignment_and_images_included_in_r²SCAN_eV": 0.98, "reference_sites_in_r²SCAN": [{"share": 0.75, "neighbours": "3 Si at 1.73 to 1.74 Å", "Bader_charge_e": -2.31, "shift_from_the_mean_eV": 0.1}, {"is_this_atom's": true, "share": 0.25, "neighbours": "3 Si at 1.73 Å", "Bader_charge_e": -2.31, "shift_from_the_mean_eV": -0.3}]}], "structure_in_r²SCAN": {"shape": "One Sb lies on a 3-fold site of N, with 5 N at 2.33 to 3.00 Å and 3 Si at 2.36 Å. The site of N that holds Sb is of kind 2 of 2, which has 3 Si at 1.73 Å in the perfect crystal.", "largest_force_eV_per_Å": 0.04, "triplet_above_the_closed_shell_at_this_structure_and_k_point_eV": 2.94, "nearest_and_most_shifted_atoms": {"columns": "atom, x, y and z (Å from the defect's middle), Bader charge (e), and initial-state shift (eV; N 1s, Sb 3d and Si 2p) from its own site in the perfect crystal, or for one of the defect's own atoms from its reference", "rows": ["Sb1 0.000 0.000 0.000 -0.58 -1.59", "N2 0.000 0.001 2.328 -2.15 +2.99", "Si3 -1.915 1.355 -0.211 +2.91 +0.99", "Si4 -0.214 -2.336 -0.210 +2.91 +0.99", "Si5 2.130 0.984 -0.210 +2.91 +0.98", "N6 0.000 0.001 -2.849 -2.25 +1.98", "N7 -1.008 -2.513 1.287 -2.31 +1.18", "N8 -1.671 2.131 1.287 -2.31 +1.18", "N9 2.681 0.385 1.288 -2.31 +1.17", "N10 1.440 -2.677 -0.222 -2.32 +0.99", "N11 -3.038 0.094 -0.222 -2.32 +0.99", "N12 1.599 2.586 -0.222 -2.32 +0.99", "N13 -1.014 -2.447 -1.701 -2.30 +1.17", "N14 2.627 0.346 -1.701 -2.30 +1.17", "N15 -1.611 2.104 -1.701 -2.30 +1.17", "Si16 -0.200 -1.816 2.651 +3.06 +1.45", "Si17 -1.471 1.083 2.651 +3.06 +1.45", "Si18 1.673 0.736 2.652 +3.06 +1.45", "Si19 -0.197 -1.763 -3.080 +3.08 +1.22", "Si20 1.627 0.711 -3.080 +3.08 +1.22", "Si21 -1.429 1.054 -3.081 +3.08 +1.22"]}, "references": {"Sb_Si(+1)": "One Sb lies on a 4-fold site of Si, with 4 N at 1.93 to 1.94 Å."}, "primitive_cell_Å": ["0.0000 0.0000 -2.9061", "3.8027 -6.5865 0.0000", "-7.6055 0.0000 0.0000"], "supercell_matrix": [[0, 2, 1], [0, 1, -1], [-4, -1, 0]], "nearest_image_Å": 13.2}, "run_times": ["r²SCAN relaxation in VASP, with core levels and a triplet's single point, 2 runs (168 atoms): 686 to 900 s each on 16 vCPUs (AMD EPYC, Intel Xeon).", "r²SCAN relaxation of the perfect cell in VASP, with core levels and Bader charges (168 atoms): 447 s on 16 vCPUs (AMD EPYC).", "r²SCAN single point in VASP, and its Bader charges in critic2, 3 runs (168 atoms): 247 to 277 s each on 16 vCPUs (AMD EPYC).", "r²SCAN single points without a core hole and with each, in VASP, from a semilocal warm-up, 4 runs (168 atoms): 382 to 740 s each on 16 vCPUs (AMD EPYC).", "HSE06 single point without a core hole, in VASP, from a semilocal warm-up, 3 runs (168 atoms): 684 to 1,430 s each on 16 vCPUs (AMD EPYC, Intel Xeon).", "HSE06 single point with a core hole, in VASP, from a semilocal warm-up, 7 runs (168 atoms): 758 to 1,220 s each on 16 vCPUs (AMD EPYC, Intel Xeon).", "PBEsol single points without a core hole and with each, in VASP, from a semilocal warm-up, 4 runs (168 atoms): 148 to 350 s each on 16 vCPUs (AMD EPYC, Intel Xeon).", "PBEsol single point without a core hole, in VASP, from a semilocal warm-up (168 atoms): 168 s on 16 vCPUs (AMD EPYC)."]}